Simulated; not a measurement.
{"formula": "Rb3CaSn2Cl9", "space_group": "P-3m1", "property": "spin–orbit splittings at the band edges", "method": {"name": "r²SCAN with spin–orbit coupling", "program": "dft", "known_error": "In our tests on 11 semiconductors with no atom heavier than tellurium, r²SCAN's split-off energies were typically 5% under the measured ones (in Carrier and Wei, arXiv:cond-mat/0403409), while its gaps are usually too narrow, and its spin splittings have had only one test against measurement (Sakano et al., arXiv:1205.3005)."}, "notes": ["The bands, and so the gap, were made self-consistent with spin–orbit coupling, with no atom moved.", "The crystal has an inversion, which with time reversal keeps every level twofold, so no band's spins are split.", "The remaining notes are on the crystal's structure and ground state.", "The gap of a halide in r²SCAN+rVV10 is typically 25 to 35% too narrow, by our tests.", "With spin–orbit coupling a gap in r²SCAN+rVV10 is usually too narrow, so it needn't be nearer the real one than the gap without."], "values": {"r²SCAN_gap_without_the_coupling_eV": 2.66, "r²SCAN_gap_with_the_coupling_eV": 2.46, "valence_top_at": "Γ", "conduction_bottom_at": "Γ", "valence_spin_splitting_meV": 0, "valence_spin_splitting_coefficient_α_eV_Å": 0, "conduction_split_off_energy_eV": 0.45, "conduction_spin_splitting_meV": 0, "conduction_spin_splitting_coefficient_α_eV_Å": 0}, "structure": {"cell": {"a": 7.71, "c": 9.476}, "sites": [["Rb", "1a", 0, 0, 0], ["Rb", "2d", "1/3", "2/3", 0.3462], ["Ca", "1b", 0, 0, 0.5], ["Sn", "2d", "1/3", "2/3", 0.8316], ["Cl", "3e", 0.5, 0, 0], ["Cl", "6i", 0.1637, 0.8363, 0.6616]], "relaxed_in": "r²SCAN+rVV10", "starting_structure": "a calculated one from the Alexandria database"}, "ground_state": {"method": "r²SCAN+rVV10", "program": "dft", "energy_above_hull_meV_per_atom": 69, "magnetic_order": "none"}, "notes_on_the_results": {"notes": ["Without the coupling, the conduction edge at Γ has three levels within 194 meV. With it, the second pair of levels there lies 422 meV higher than the first, and the third 544 meV higher. That fits one threefold level which the crystal field has split, with a split-off energy of 453 meV, though the levels' orbitals weren't examined.", "Without the coupling, the valence edge isn't a threefold level that lies clear of the other bands, so it gets no split-off energy."]}, "run_times": {"this_property": ["r²SCAN single point, 2 runs (15 atoms): 12 s (18 k-points) and 24 s (100 k-points) on 4 vCPUs (Intel Xeon).", "r²SCAN single point with band energies (15 atoms, 18 k-points, bands at 44 k-points): 11 s on 16 vCPUs (Intel Xeon).", "r²SCAN single point with band energies (15 atoms, 18 k-points, bands at 3 k-points): 13 s on 4 vCPUs (Intel Xeon).", "r²SCAN+SOC single point with band energies (15 atoms, 18 k-points, with a search for the band edges over many further k-points): 19 s on 16 vCPUs (Intel Xeon).", "Together these used 11 vCPU-minutes."]}}